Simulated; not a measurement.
{"formula": "Ba2CrSe4", "space_group": "Pnma", "property": "relaxed structure and formation energy", "method": {"name": "r²SCAN+rVV10", "program": "dft"}, "notes": ["A learned potential took the relaxation's first steps, and DFT finished it. No distortion of lower symmetry was looked for, except any that an order of spins or orbitals brings, so the crystal may be unstable against one.", "The hull is built from a list of measured and predicted phases of these elements, in the same method. Most of those were relaxed by a learned potential and then loosely by DFT, which in a few left the potential's cell as it was.", "In our tests the cohesive energies of 22 transition metals missed by 0.4 eV per atom on average, and a compound carries its elements' errors in proportion.", "A label such as Ba1 counts that element's sites, in the structure's order.", "The formation energy is relative to bcc Ba, antiferromagnetic bcc Cr and trigonal Se.", "Our list of phases has no other structure of this formula, so none was compared.", "Without a U, the gap in r²SCAN+rVV10 of a compound with moments on an open d shell can be several times too narrow.", "r²SCAN+rVV10 can choose the wrong magnetic order, or give one to a crystal that really has none."], "values": {"formation_energy_eV_per_atom": -1.612, "energy_above_hull_meV_per_atom": 69, "cohesive_energy_eV_per_atom": 4.33, "band_gap_eV": 0.37, "gap_is_direct": false, "least_direct_gap_eV": 0.41, "density_g_per_cm3": 5.21, "volume_Å3_per_atom": 29.28, "magnetic_order": "ferromagnetic", "kind_of_order_is_decided_in_this_method": true, "net_moment_μB_per_formula_unit": 2.0, "dimensions_of_bonding": 3, "is_polar": false, "nearest_neighbours_Å": {"Cr–Se": 2.27, "Ba–Se": 3.22}, "neighbours": {"Ba1": "9 Se at 3.22 to 3.56 Å", "Ba2": "11 Se at 3.38 to 4.15 Å and 1 Cr at 3.86 Å", "Cr": "4 Se (2 at 2.27, 1 at 2.29 and 1 at 2.32 Å) [CrSe₄ tetrahedron, angles 105 to 117°]", "Se1": "1 Cr at 2.32 Å and 5 Ba (2 at 3.38, 2 at 3.56 and 1 at 3.88 Å)", "Se2": "1 Cr at 2.29 Å and 4 Ba (1 at 3.22, 1 at 3.27 and 2 at 3.52 Å)", "Se3": "1 Cr at 2.27 Å and 5 Ba (4 at 3.38 to 3.46 and 1 at 4.15 Å)"}, "lowest_mixture_of_other_formulas": [{"formula": "BaCr2Se4", "space_group": "Pmmn", "share_of_atoms": 0.5, "formation_energy_eV_per_atom": -1.29, "structure_is_by_analogy": true}, {"formula": "BaSe", "space_group": "Fm-3m", "share_of_atoms": 0.357, "formation_energy_eV_per_atom": -2.395, "structure_is_from": "the Materials Project"}, {"formula": "BaSe3", "space_group": "P-42_1m", "share_of_atoms": 0.143, "formation_energy_eV_per_atom": -1.266, "structure_is_from": "the Materials Project"}], "energy_above_that_mixture_meV_per_atom": 69}, "structure": {"cell": {"a": 9.486, "b": 6.935, "c": 12.463}, "sites": [["Ba", "4c", 0.0327, 0.25, 0.1637], ["Ba", "4c", 0.3613, 0.25, 0.8985], ["Cr", "4c", 0.2657, 0.25, 0.5696], ["Se", "4c", 0.0051, 0.25, 0.8932], ["Se", "4c", 0.2017, 0.25, 0.3921], ["Se", "8d", 0.1582, 0.512, 0.6417]], "relaxed_in": "r²SCAN+rVV10", "before_relaxation": {"source": "a calculated one from the Alexandria database", "space_group": "Pnma", "cell": {"a": 9.493, "b": 7.008, "c": 12.848}, "sites": [["Ba", "4c", 0.0227, 0.25, 0.1644], ["Ba", "4c", 0.3723, 0.25, 0.9175], ["Cr", "4c", 0.2723, 0.25, 0.5736], ["Se", "4c", 0.0145, 0.25, 0.9012], ["Se", "4c", 0.1876, 0.25, 0.4038], ["Se", "8d", 0.1675, 0.5101, 0.6491]]}}, "notes_on_the_results": {"notes": ["Through its 9 Se, Ba1 shares faces with 8 Ba, edges with 2 Ba and 3 Cr, and corners with 6 Ba and 3 Cr. Through its 11 Se, Ba2 shares faces with 10 Ba and 2 Cr, edges with 2 Cr, and corners with 10 Ba and 1 Cr. Through its 4 Se, Cr shares faces with 2 Ba, edges with 5 Ba, and corners with 4 Ba.", "The band gap is indirect, from the zone-boundary point k = (0, 0.5, 0) to a point near k = (0.08, 0, 0). Both edges of the gap belong to the majority spin. The least direct gap within one spin lies at the zone-boundary point k = (0, 0.5, 0). Here k is in the reciprocal axes of the conventional cell."], "on_the_method": {"known_error": "On compounds with a large volume per atom in our tests, it missed measured formation enthalpies by 0.06 eV per atom and volumes by 1.7% on average. Its competing phases and elements may have used any of our builds. Put on one zero, their energies agreed within 0.13 meV per atom in nine of ten, but about one magnetic run in fifty ended in another state."}}, "run_times": {"relaxation_and_ground_state": ["The learned potential PET-OMat, first guess at the structure, which DFT may not use (28 atoms): 16 s on 4 vCPUs (AMD EPYC).", "r²SCAN+rVV10 single point, 26 runs: from 9 s (28 atoms, 24 k-points, light settings) to 88 s (112 atoms, 12 k-points, spin-polarised, light settings) on 16 vCPUs, summing to 14 min.", "r²SCAN+rVV10 relaxation (28 atoms, 24 k-points, spin-polarised, 6 steps): 61 s on 16 vCPUs (AMD EPYC).", "r²SCAN+rVV10 single point with band energies, 2 runs (28 atoms, 48 k-points, spin-polarised): 27 s (bands at 8 k-points) and 71 s (bands at 55 k-points) on 16 vCPUs (AMD EPYC).", "Together these used 4.4 vCPU-hours."]}}